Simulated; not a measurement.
{"material": "amorphous Si₀.₈Ta₀.₂O₁.₂₈N₀.₅₅ on GaN", "family": "amorphous insulators on GaN and silicon carbide", "design": {"channel": "GaN", "host": "Si", "guest": "Ta", "share": 0.2, "nitrogen": 0.3}, "what": "one cell of amorphous Si₀.₈Ta₀.₂O₁.₂₈N₀.₅₅", "formula": "Ta8N22O51Si32", "method": "Quenched from the melt with the learned potential PET-MAD, which also gave the vibrations, and relaxed with its cell in r²SCAN (our DFT code). The gap with vibrations is from one snapshot, so its difference from the gap at rest is noisy. A gap is at Γ. It passes over one filled level for every 20 anions, and up to as many empty ones that are spread over fewer than ten atoms. The optical permittivity is from r²SCAN in VASP.", "check_against_measurements": {"summary": "Barriers for holes were compared with 18 photoemission values from three groups, mostly of simple oxides on GaN. A change of insulator within one group's values was 0.63 eV off, against 1.03 eV for predicting no change, but among the metal oxides alone it was hardly better than predicting no change. Barriers for electrons failed the same check (1.6 eV off, no better than no change), and oxynitrides, the interface's own dipole and the other properties are unchecked.", "properties": {"barrier for holes": {"bar": "missed, with an error in a change of 0.63 eV, where 0.5 was allowed and predicting no change gives 1.03", "least_change_taken_as_resolved": "0.65 eV"}}, "failed": {"barrier for electrons": "an error in a change of 1.63 eV, against a bar of 0.50 and 1.60 for predicting no change"}}, "known_limit": "Against 12 measured cases on GaN and SiC, ten of this method's conduction edges were within about 0.8 eV, as often high as low. MgO's was about 3 eV too low, and that of an oxide of Al and Ti 1.5 eV too high. So a change in the barrier for electrons between insulators was no better than predicting none.", "caveats": ["By our own rule, a cell is partly crystallised if its cations' strongest Bragg peak is over half a perfect crystal's. Glassy ones have 0.15 to 0.4 of it, and some lie between.", "The hybrid's gaps of these glasses can miss those of real films by about 2 eV either way. Silica's is 9.9 eV against a measured 8.9 (Afanas'ev and Stesmans, 2000), and MgO's barriers on GaN are 2.3 eV for holes and 0.1 for electrons, against a measured 1.2 and 2.8 (Supardan and colleagues, 2019)."], "quench_ps": 13.8, "partly_crystallised": false, "density_g_cm3": 3.382, "optical_permittivity_zz": 2.835, "gap_ev": {"r2scan": 3.921, "hse06": 4.874, "dielectric_dependent_pbe0": 6.557, "dielectric_dependent_pbe0_with_vibrations": 6.318}, "cations": {"Si": {"anions_around": 4.0, "median_bond_angstrom": 1.645}, "Ta": {"anions_around": 5.0, "median_bond_angstrom": 1.941}}, "largest_force_left_ev_angstrom": 0.019, "structure_from_learned_potential": {"lattice_angstrom": [[11.84, 0.0, 0.0], [0.0, 11.84, 0.0], [0.0, 0.0, 11.84]], "sites_fractional": [["O", 0.7174, 0.7091, 0.2636], ["Si", 0.083, 0.2722, 0.6849], ["Si", 0.8235, 0.113, 0.1444], ["N", 0.9339, 0.4839, 0.5586], ["O", 0.8484, 0.2495, 0.1279], ["O", 0.1116, 0.8265, 0.7184], ["Ta", 0.7407, 0.0161, 0.4836], ["Ta", 0.7711, 0.788, 0.8798], ["N", 0.3848, 0.429, 0.1446], ["Si", 0.3274, 0.1069, 0.7344], ["N", 0.9003, 0.0728, 0.481], ["O", 0.1994, 0.8328, 0.3147], ["Ta", 0.2539, 0.3622, 0.2075], ["Si", 0.9583, 0.0722, 0.9328], ["Si", 0.1616, 0.55, 0.0172], ["N", 0.8771, 0.2839, 0.3481], ["N", 0.6931, 0.9236, 0.3571], ["N", 0.5597, 0.8696, 0.2076], ["N", 0.3247, 0.4538, 0.6971], ["O", 0.4576, 0.0742, 0.7375], ["O", 0.9203, 0.674, 0.2112], ["O", 0.0653, 0.1443, 0.6368], ["Ta", 0.2333, 0.5813, 0.3885], ["N", 0.5123, 0.5164, 0.359], ["O", 0.8661, 0.1348, 0.8521], ["N", 0.0668, 0.2744, 0.1997], ["N", 0.2498, 0.4342, 0.3523], ["O", 0.1062, 0.6051, 0.2824], ["Si", 0.3824, 0.5876, 0.6658], ["Si", 0.1872, 0.8985, 0.6314], ["O", 0.7013, 0.1555, 0.4081], ["O", 0.3854, 0.7867, 0.8988], ["O", 0.5693, 0.0377, 0.5309], ["Ta", 0.8438, 0.4017, 0.6513], ["Si", 0.1869, 0.2049, 0.9144], ["O", 0.0414, 0.6096, 0.0505], ["O", 0.4145, 0.3534, 0.5087], ["Si", 0.3057, 0.3457, 0.6015], ["Si", 0.513, 0.3779, 0.4089], ["O", 0.5052, 0.2892, 0.3064], ["Si", 0.0148, 0.5729, 0.1849], ["Si", 0.288, 0.7843, 0.224], ["Ta", 0.5821, 0.9936, 0.6758], ["O", 0.7443, 0.9456, 0.8661], ["O", 0.2601, 0.6449, 0.0237], ["O", 0.9312, 0.7743, 0.8481], ["O", 0.7153, 0.4852, 0.7135], ["Si", 0.5141, 0.6192, 0.4648], ["O", 0.2262, 0.2494, 0.042], ["O", 0.011, 0.9697, 0.8604], ["Si", 0.1155, 0.1792, 0.1085], ["Si", 0.446, 0.1845, 0.242], ["N", 0.3835, 0.6121, 0.524], ["N", 0.5044, 0.6258, 0.7447], ["O", 0.9336, 0.4609, 0.1976], ["Si", 0.8034, 0.7082, 0.1605], ["Si", 0.9407, 0.1502, 0.3602], ["O", 0.2717, 0.019, 0.3781], ["Si", 0.5837, 0.0965, 0.0518], ["Si", 0.9335, 0.324, 0.2152], ["N", 0.1514, 0.3571, 0.5858], ["Si", 0.0739, 0.4873, 0.5859], ["O", 0.1493, 0.2782, 0.8058], ["O", 0.1521, 0.8132, 0.9304], ["N", 0.1043, 0.9466, 0.5221], ["O", 0.282, 0.646, 0.7488], ["O", 0.2557, 0.9966, 0.6955], ["O", 0.7932, 0.2829, 0.5625], ["N", 0.3042, 0.2069, 0.2642], ["O", 0.4997, 0.0687, 0.2958], ["O", 0.513, 0.8515, 0.7171], ["Si", 0.4949, 0.755, 0.8121], ["Si", 0.2719, 0.773, 0.9796], ["N", 0.7781, 0.7439, 0.0321], ["O", 0.5291, 0.9775, 0.0135], ["O", 0.5467, 0.7396, 0.404], ["O", 0.9594, 0.3211, 0.7256], ["O", 0.6489, 0.3683, 0.4389], ["Si", 0.6113, 0.9989, 0.257], ["N", 0.325, 0.8395, 0.0997], ["Si", 0.7536, 0.28, 0.4299], ["Si", 0.2124, 0.909, 0.4314], ["O", 0.1559, 0.4637, 0.1205], ["Si", 0.6272, 0.7998, 0.3145], ["N", 0.5216, 0.6641, 0.1071], ["Si", 0.7386, 0.0869, 0.8545], ["O", 0.1886, 0.4896, 0.8994], ["O", 0.0913, 0.5293, 0.717], ["N", 0.0692, 0.1463, 0.9763], ["O", 0.5898, 0.777, 0.9113], ["Si", 0.051, 0.842, 0.8401], ["O", 0.8969, 0.0747, 0.2536], ["O", 0.731, 0.9291, 0.6157], ["Si", 0.2003, 0.1153, 0.3079], ["O", 0.2878, 0.1287, 0.864], ["O", 0.1528, 0.0686, 0.1837], ["O", 0.6604, 0.1466, 0.9495], ["N", 0.0833, 0.1404, 0.3943], ["Ta", 0.5011, 0.8163, 0.062], ["O", 0.4882, 0.1791, 0.1084], ["N", 0.3352, 0.6646, 0.2724], ["Si", 0.0413, 0.0746, 0.5196], ["O", 0.7203, 0.6969, 0.7549], ["O", 0.3124, 0.2156, 0.6513], ["Si", 0.2166, 0.524, 0.7702], ["O", 0.6195, 0.6038, 0.5557], ["O", 0.8817, 0.039, 0.0424], ["N", 0.6845, 0.0729, 0.1578], ["Ta", 0.4502, 0.5591, 0.2065], ["O", 0.1365, 0.586, 0.5148], ["O", 0.2734, 0.8391, 0.5359], ["Si", 0.6413, 0.6002, 0.6917], ["O", 0.6793, 0.1095, 0.7354]]}, "structure_after_r2scan": {"lattice_angstrom": [[11.102, -0.324, 0.634], [-0.324, 12.629, -0.162], [0.634, -0.162, 12.198]], "sites_fractional": [["O", 0.7266, 0.7934, 0.2073], ["Si", 0.0728, 0.2775, 0.6872], ["Si", 0.818, 0.0878, 0.1606], ["N", 0.9423, 0.4543, 0.5518], ["O", 0.8341, 0.2166, 0.1487], ["O", 0.1684, 0.8723, 0.7167], ["Ta", 0.7092, 0.0109, 0.4872], ["Ta", 0.8045, 0.7739, 0.8672], ["N", 0.4419, 0.4317, 0.137], ["Si", 0.3492, 0.1457, 0.7338], ["N", 0.8824, 0.0684, 0.4887], ["O", 0.2305, 0.8404, 0.3379], ["Ta", 0.2845, 0.3713, 0.1669], ["Si", 0.9728, 0.0677, 0.9445], ["Si", 0.129, 0.5406, 0.0147], ["N", 0.8648, 0.2598, 0.3605], ["N", 0.6522, 0.9321, 0.3633], ["N", 0.4932, 0.8593, 0.2457], ["N", 0.3306, 0.4721, 0.6959], ["O", 0.4672, 0.0852, 0.7551], ["O", 0.8055, 0.6059, 0.1894], ["O", 0.0473, 0.1616, 0.6293], ["Ta", 0.1818, 0.5765, 0.3288], ["N", 0.534, 0.5132, 0.3585], ["O", 0.8889, 0.1089, 0.8554], ["N", 0.0588, 0.2948, 0.1939], ["N", 0.2699, 0.4597, 0.2995], ["O", 0.031, 0.5754, 0.2614], ["Si", 0.4013, 0.5986, 0.6685], ["Si", 0.212, 0.955, 0.6209], ["O", 0.6704, 0.1488, 0.4383], ["O", 0.3954, 0.7351, 0.9344], ["O", 0.5428, 0.0264, 0.5625], ["Ta", 0.8339, 0.3921, 0.6533], ["Si", 0.1837, 0.2278, 0.9086], ["O", 0.9868, 0.5282, 0.0578], ["O", 0.4096, 0.3682, 0.495], ["Si", 0.3188, 0.3631, 0.6101], ["Si", 0.5235, 0.3815, 0.399], ["O", 0.5224, 0.2929, 0.2993], ["Si", 0.9224, 0.5342, 0.1841], ["Si", 0.3404, 0.7982, 0.2514], ["Ta", 0.5685, 0.9764, 0.6976], ["O", 0.7739, 0.9229, 0.8747], ["O", 0.1704, 0.6646, 0.0309], ["O", 0.9793, 0.7863, 0.8383], ["O", 0.716, 0.491, 0.7114], ["Si", 0.5515, 0.6144, 0.467], ["O", 0.2317, 0.2736, 0.0297], ["O", 0.0538, 0.9791, 0.8823], ["Si", 0.1101, 0.2029, 0.1057], ["Si", 0.4512, 0.1931, 0.2432], ["N", 0.422, 0.6294, 0.5396], ["N", 0.5255, 0.6326, 0.7438], ["O", 0.8625, 0.4201, 0.2203], ["Si", 0.7263, 0.6855, 0.1277], ["Si", 0.9256, 0.1384, 0.3686], ["O", 0.2594, 0.0358, 0.3379], ["Si", 0.587, 0.0668, 0.0639], ["Si", 0.9093, 0.3022, 0.2281], ["N", 0.1622, 0.358, 0.5937], ["Si", 0.0879, 0.4766, 0.5747], ["O", 0.1401, 0.2793, 0.8006], ["O", 0.1956, 0.8386, 0.9248], ["N", 0.1115, 0.9758, 0.5252], ["O", 0.2889, 0.653, 0.7539], ["O", 0.2586, 0.0639, 0.6754], ["O", 0.767, 0.2756, 0.579], ["N", 0.305, 0.2293, 0.2498], ["O", 0.4793, 0.0862, 0.31], ["O", 0.4847, 0.8491, 0.7563], ["Si", 0.5004, 0.7421, 0.8226], ["Si", 0.2599, 0.7638, 0.0009], ["N", 0.7888, 0.7118, 0.0004], ["O", 0.5291, 0.9478, 0.0343], ["O", 0.5976, 0.714, 0.3863], ["O", 0.9428, 0.3257, 0.7343], ["O", 0.652, 0.3634, 0.4445], ["Si", 0.5695, 0.9934, 0.2753], ["N", 0.3309, 0.8089, 0.112], ["Si", 0.7372, 0.265, 0.4508], ["Si", 0.2266, 0.9421, 0.4236], ["O", 0.2076, 0.4756, 0.0874], ["Si", 0.62, 0.8102, 0.3067], ["N", 0.5631, 0.6662, 0.132], ["Si", 0.7577, 0.0489, 0.8588], ["O", 0.1573, 0.5072, 0.8868], ["O", 0.0947, 0.5402, 0.6931], ["N", 0.0633, 0.1678, 0.982], ["O", 0.6025, 0.7714, 0.9082], ["Si", 0.0983, 0.8651, 0.84], ["O", 0.8844, 0.0609, 0.2678], ["O", 0.7046, 0.9127, 0.6018], ["Si", 0.1931, 0.1343, 0.291], ["O", 0.2971, 0.1634, 0.8612], ["O", 0.1433, 0.0993, 0.1714], ["O", 0.67, 0.1052, 0.9558], ["N", 0.0748, 0.1475, 0.3916], ["Ta", 0.507, 0.7972, 0.0589], ["O", 0.4968, 0.1582, 0.1136], ["N", 0.3287, 0.6653, 0.2758], ["Si", 0.0315, 0.087, 0.5191], ["O", 0.7592, 0.6943, 0.7386], ["O", 0.3588, 0.2543, 0.6658], ["Si", 0.2099, 0.5387, 0.7631], ["O", 0.6633, 0.6037, 0.5474], ["O", 0.8884, 0.0284, 0.054], ["N", 0.6701, 0.0407, 0.1694], ["Ta", 0.4537, 0.5528, 0.2313], ["O", 0.1509, 0.5598, 0.4807], ["O", 0.3127, 0.9146, 0.5205], ["Si", 0.6691, 0.6061, 0.6817], ["O", 0.6981, 0.063, 0.7475]]}, "run_times": ["r²SCAN and HSE06 on the channel's crystal in our DFT code (4 atoms): 11 s on 16 vCPUs (Intel Xeon).", "melt, quench and vibrations of the glass with PET-MAD, 6 runs (113 atoms): 2,374 to 2,473 s each on 4 vCPUs (AMD EPYC).", "r²SCAN relaxation of the glass in our DFT code, 6 runs (113 atoms): 120 to 765 s each on 16 vCPUs (AMD EPYC, Intel Xeon).", "levels of the glass in our DFT code, once with HSE06 and twice with dielectric-dependent PBE0, 6 runs (113 atoms): 198 to 462 s each on 16 vCPUs (AMD EPYC, Intel Xeon).", "melt and quench of the insulator on the channel with PET-MAD, 10 runs (303 atoms): 1,534 to 1,923 s each on 16 vCPUs (AMD EPYC, Intel Xeon).", "r²SCAN relaxation of the stack in our DFT code, 10 runs (393 atoms): 356 to 1,031 s each on 16 vCPUs (AMD EPYC, Intel Xeon)."]}